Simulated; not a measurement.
{"formula": "Y6TeO12", "space_group": "R-3", "property": "doping limits", "method": {"name": "r²SCAN supercells of the charged native defects, at one k-point, corrected for their size, and set against HSE06's band edges", "program": "VASP 6.6.1, with our DFT code for the band edges and the permittivity, and pydefect 0.10.1 for the correction", "known_error": "Where two crystals' limits differed by 0.75 eV or more, the one with the lower value had reached the higher measured carrier density in 26 of 26 p-type pairs, mostly against three oxides, and 36 of 47 n-type ones, and in wide gaps the limits can be too hopeful by 0.7 eV or more."}, "notes": ["The limits are from vacancies of Y, Te and O; the vacancy of a whole TeO₆ ion; interstitial Y, Te and O; the antisites O on Y, O on Te, Y on O, Te on O, Te on Y and Y on Te. Net charges are in brackets, with any spin. With its electrons paired, each is taken at its usual charges, or, if it has none, at growing charges of both signs, up to one that is too great for it, and beyond 4 only as far as its ions' full charges lead. Unpaired electrons are tried where one of those states has a level for them. A listed state needn't be the defect's stable one anywhere in the gap, and at a high charge may include carriers that the host traps beside it. No molecular ion was calculated as an interstitial. The supercell has 76 atoms, and its images lie 9.8 Å apart. There, at one mean-value k-point, away from Γ, VASP relaxed 109 defect structures with PBEsol, and then, with r²SCAN, each defect's best at each charge that it held. A relaxation stops, often at its first step in the second functional, once it is predicted to gain under 4 meV more in the first or 8 meV in the second, and that gain is counted. One that runs out of steps may have up to 50 meV left. The size correction (after Kumagai and Oba) uses a static permittivity of 13.5 to 14.3 by axis.", "A limit is the Fermi level at which the first of these native defects costs nothing, and says nothing of whether a dopant dissolves or is shallow.", "The remaining notes are on the crystal's structure and ground state.", "The gap in r²SCAN is typically 20 to 30% too narrow, by our tests."], "structure": {"cell": {"a": 9.784, "c": 9.333}, "sites": [["Y", "18f", 0.0415, 0.2532, 0.6441], ["Te", "3a", 0, 0, 0], ["O", "18f", 0.0318, 0.2241, 0.4011], ["O", "18f", 0.0408, 0.185, 0.8888]], "relaxed_in": "r²SCAN", "starting_structure": "a calculated one from the Materials Project"}, "values": {"host_band_gap_eV": 4.75, "p_type_limit_above_valence_band_eV": 0.97, "n_type_limit_below_conduction_band_eV": null, "growth_for_these_limits": "the best for each doping", "are_only_lower_bounds": true}, "ground_state": {"method": "r²SCAN", "program": "our DFT code", "energy_above_hull_meV_per_atom": 0, "magnetic_order": "none"}, "notes_on_the_results": {"notes": ["Aligned by the mean electrostatic potential, HSE06's valence-band top lies 0.77 eV below r²SCAN's, and its conduction-band bottom 0.33 eV above r²SCAN's, whose gap is 3.64 eV with the supercell's settings. These values leave out spin–orbit coupling, which hardly changes the ground state's gap. The chemical potentials are bounded by the crystal's competing phases, calculated in our DFT code with r²SCAN at 0 K, and by O₂ at 1000 K and 1 bar, with free energies from CODATA and the NIST-JANAF tables. Any lower form of its own formula is ignored.", "p-type limit: 0.97 eV, counted from the valence-band top into the gap. With the Fermi level there, the O vacancy (2+) costs nothing. This is in the growth that favours p-type doping most, with chemical potentials, counted from the elements at 0 K, of −8.03 eV for Y, −3.25 eV for Te and −1.10 eV for O, in equilibrium with O₂ gas at 1000 K and 1 bar and solid Y₂O₃ from the Materials Project.", "In that growth, with the Fermi level at the valence-band top, the formation energies, in the order in which the donors would pin it, are −1.94 eV for the O vacancy (2+), −2.51 eV for Te on Y (3+), −1.01 eV for Te on Y (2+, spin 1/2), −2.50 eV for interstitial Te (6+), −0.70 eV for interstitial Y (3+), −1.25 eV for Te on O (6+), −1.15 eV for the TeO₆ vacancy (6+), −0.68 eV for interstitial Te (5+, spin 1/2), 0.01 eV for interstitial Te (4+), 0.49 eV for the TeO₆ vacancy (5+, spin 1/2), 0.65 eV for Te on O (5+, spin 1/2), 1.71 eV for Y on O (5+), 0.45 eV for Te on Y (+), 1.94 eV for Y on O (4+, spin 1/2), 2.82 eV for Te on O (4+), 2.40 eV for interstitial Te (3+, spin 1/2), 3.10 eV for Y on O (3+), 4.82 eV for Te on O (3+, spin 1/2), 5.55 eV for Y on O (2+, spin 1/2), 6.15 eV for Te on O (2+), 5.67 eV for O on Y (+, spin 1), 13.04 eV for O on Te (2+), 7.22 eV for Y on O (+) and 8.13 eV for Te on O (+, spin 1/2). Around the O vacancy (2+), its 4 nearest Y (at first 2.19 to 2.28 Å away) move by 0.1 to 0.3 Å outwards.", "n-type limit: not settled, since a calculation gave no energy for the Te vacancy (6−) and interstitial O (2−), which might pin first. The structures that did settle put it at 1.11 eV or more, counted from the conduction-band bottom into the gap. With the Fermi level at that value, Y on Te (3−) costs nothing. This is with chemical potentials, counted from the elements at 0 K, of −7.21 eV for Y, 0.00 eV for Te and −1.78 eV for O, in equilibrium with elemental Te and solid Y₂TeO₆ from the Materials Project.", "In that growth, with the Fermi level at the conduction-band bottom, the formation energies, in the order in which the acceptors would pin it, are −3.32 eV for Y on Te (3−), −2.09 eV for the Y vacancy (3−), −1.80 eV for O on Y (5−), −1.60 eV for O on Y (6−, spin 1/2), 0.53 eV for O on Y (3−), 0.72 eV for Te on O (4−), 1.29 eV for O on Te (6−), 0.80 eV for the Y vacancy (2−, spin 1/2), 3.77 eV for O on Te (4−), 2.96 eV for O on Y (2−, spin 1/2), 3.28 eV for Te on O (2−), 5.50 eV for Y on O (3−), 5.71 eV for O on Te (3−, spin 1/2), 8.23 eV for O on Te (2−, spin 1), 4.96 eV for Te on O (−, spin 1/2), 5.07 eV for O on Y (−), 7.80 eV for Y on O (−) and 11.02 eV for O on Te (−, spin 3/2). Where a defect costs more at a greater charge, by these energies it never takes that charge with the Fermi level in the gap. Y on Te (3−) has 6 O at 2.24 Å, where Te had 6 O at 1.95 Å.", "HSE06 often falls short in a gap this wide. DD-RSH-CAM, a hybrid whose exact exchange follows the crystal's screening in r²SCAN, puts the band edges 6.3 eV apart, by our DFT code and without spin–orbit coupling. In oxides that is often 0.5 eV or more too wide. With its edges in place of HSE06's, the same defects would give a p-type limit of 1.96 eV. In our tests on four oxides and nitrides, published n-type limits lay within about 0.2 eV of DD-RSH-CAM's, and three p-type ones between the two hybrids'.", "O on Y (3+), O on Y (2+), O on Te (4+), O on Te (+), O on Te (3+), Te on O (8+), Te on O (7+) and Y on Te (2−) are left out, since each doesn't hold that charge here, and takes electrons from the valence band or from distant atoms. O on Y (4−), O on Te (5−), Y on O (2−) and Te on O (3−) are left out, since each doesn't hold that charge here, and gives electrons to the conduction band or to distant atoms. O on Te (8−) is left out, since it gave no energy, so a limit may in truth lie deeper in the gap. Whether a defect holds a charge was tested only in PBEsol or r²SCAN, so a state that is left out might be held with the Fermi level between r²SCAN's band edge and HSE06's. One of the runs for each of Y on O (5+) and O on Y (3−) gave no usable energy, so a cheaper form may have been missed. A hole or an electron in a wide orbital that is made of a band's own states is taken to move with that band's edge from r²SCAN to HSE06. The formation energies above include that change, which is 3.09 eV for O on Te (2+)."]}, "run_times": {"this_property": ["Our DFT code, r²SCAN single point (19 atoms, 54 k-points): 10 s on 4 vCPUs (AMD EPYC).", "Our DFT code, HSE06 single point with band energies (19 atoms, 3×3×3 k-mesh, bands at 1 k-point): 40 s on 16 vCPUs (AMD EPYC).", "Our DFT code, r²SCAN single point with band energies (19 atoms, 100 k-points, bands at 4 k-points): 16 s on 4 vCPUs (AMD EPYC).", "Our DFT code, r²SCAN DFPT Γ-point phonons, permittivity and Born charges with their ground state (19 atoms, 54 k-points, further k-points of its own for the field's response): 41 s on 16 vCPUs (AMD EPYC).", "pydefect, finite-size charge corrections, 147 runs: 2 to 5 s each on 4 vCPUs, summing to 6.3 min.", "Our DFT code, r²SCAN DFPT permittivity and Born charges with their ground state (19 atoms, 54 k-points, further k-points of its own for the field's response): 3 s on one H100 GPU.", "Our DFT code, RPA@r²SCAN dielectric matrix at one q-point with its ground state (19 atoms, 4 k-points, 1,076 empty bands, 150 eV screening cutoff): 23 s on 16 vCPUs (AMD EPYC).", "Our DFT code, DD-RSH-CAM single point (19 atoms, 3×3×3 k-mesh): 29 s on 16 vCPUs (AMD EPYC).", "Our DFT code, DD-RSH-CAM's screened stand-in single point with band energies (19 atoms, 3×3×3 k-mesh, bands at 1 k-point): 32 s on 16 vCPUs (AMD EPYC).", "Its runs, timed or not, include those on the perfect crystal, and any on an element, but not those behind its hull of competing phases."]}}